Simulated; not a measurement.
{"material": "W(110) on B-ended Mo₂B(001) (CuAl₂ structure)", "family": "metal films on borides", "design": {"metal": "W(110)", "substrate": "Mo2B(001):B"}, "interface": "W(110) on B-ended Mo₂B(001) (CuAl₂ structure)", "metal_structure": "bcc", "model": "A clean film on a clean face, at 0 K. It is strained to a common cell with at least six of its atoms to a layer, and never to a smaller one or a multiple of that, even where the two lattices match, so it usually meets the face at many different sites. The work of adhesion is the work to part them, or twice the metal's surface energy if that is less. The contact angle follows from it by the Young–Dupré equation.", "method": "r²SCAN+rVV10 with PAW at 450 eV, in the DFT code. The learned potential PET-MAD searched for the face's reconstruction and the film's placing, and DFT relaxed the lowest that it found, with the ceramic's lower half held and the film's outer layers rigid. There is no dipole correction. Each material's crystal and surface energy, and an insulator's band edges, were calculated once beforehand, and aren't among this design's timed runs.", "check_against_measurements": {"summary": "The work of adhesion was compared with published wetting, mostly read at second hand (Samsonov 1973, Passerone 2006 and 2007, and others). Nearly all is of liquid drops, whose works were divided by 0.78, the median ratio of the liquids' measured tensions to the calculated surface energies. On 18 pairs, changes were 1.21 J/m² off, against 1.36 for predicting none. All 18 were calculated to wet fully, though 13 were measured at over 90°, perhaps on oxidised faces. Each value is then twice the metal's surface energy, whatever the substrate. With one disputed pair, Cu on TiB₂, the method is no better than predicting no change. The height is unchecked. Those pairs are all on TiB₂, ZrB₂ and HfB₂, so the other borides are unchecked, as are films of Sb, Bi and compounds.", "properties": {"work of adhesion": {"bar": "missed, with an error in a change of 1.21 J/m² where at most 0.45 was allowed, and 55% of signs right where 80% were needed", "least_change_taken_as_resolved": "1.3 J/m²"}}}, "warnings": ["This face's ending names its highest atoms, or an ionic crystal's highest cation, which needn't make up its whole outer plane."], "work_of_adhesion_J_per_m2": 5.64, "work_to_part_J_per_m2": 5.64, "work_to_part_before_sides_relax_J_per_m2": 6.05, "work_to_part_by_PET_MAD_J_per_m2": 5.08, "contact_angle_degrees": 64, "metal_surface_energy_J_per_m2": 3.91, "ceramic_surface_energy_mean_of_both_faces_J_per_m2": 3.36, "first_layer_above_highest_ceramic_atom_angstrom": 1.5, "first_layer_to_nearest_ceramic_atom": {"W–Mo": {"least_angstrom": 2.74, "mean_angstrom": 2.87}, "W–B": {"least_angstrom": 2.07, "mean_angstrom": 2.29}}, "in_the_top_angstrom_of_a_cell_of_the_bare_face": "2 B and 4 Mo", "area_angstrom2": 61.2, "film_principal_strains": [0.01, -0.0478], "angle_as_laid_between_film_shortest_in_plane_bond_and_face_shortest_repeat_degrees": 26.6, "k_mesh": [3, 3, 1], "crystals": ["Mo₂B is indexed in I4/mcm, with a = 5.530 Å, c = 4.740 Å, as DFT relaxed it. It started from the Crystallography Open Database's entry 1511240, which PET-MAD relaxed first."], "structure_relaxed_by_PET_MAD": {"cell_angstrom": [[5.53, 5.53, 0.0], [-5.53, 5.53, 0.0], [0.0, 0.0, 27.374]], "elements": ["Mo", "Mo", "Mo", "Mo", "Mo", "Mo", "Mo", "Mo", "B", "B", "B", "B", "Mo", "Mo", "Mo", "Mo", "Mo", "Mo", "Mo", "Mo", "B", "B", "B", "B", "Mo", "Mo", "Mo", "Mo", "Mo", "Mo", "Mo", "Mo", "B", "B", "B", "B", "Mo", "Mo", "Mo", "Mo", "Mo", "Mo", "Mo", "Mo", "B", "B", "B", "B", "W", "W", "W", "W", "W", "W", "W", "W", "W", "W", "W", "W", "W", "W", "W", "W", "W", "W", "W", "W", "W", "W", "W", "W", "W", "W", "W", "W", "W", "W", "W", "W", "W", "W", "W", "W"], "positions_angstrom": [[-1.894, 6.528, 5.507], [3.636, 6.528, 5.507], [0.992, 1.898, 5.504], [0.992, 7.428, 5.504], [1.894, 4.54, 5.502], [-3.636, 4.54, 5.502], [-0.991, 9.163, 5.5], [-0.991, 3.633, 5.5], [2.765, 2.768, 6.698], [-2.765, 2.768, 6.698], [-0.0, 11.059, 6.406], [-0.0, 5.529, 6.406], [0.936, 3.733, 7.783], [0.936, 9.263, 7.783], [3.732, 4.594, 7.783], [-1.798, 4.594, 7.783], [-0.935, 7.329, 7.784], [-0.935, 1.799, 7.784], [-3.731, 6.465, 7.784], [1.799, 6.465, 7.784], [2.765, 2.765, 8.983], [-2.765, 2.765, 8.983], [0.0, 0.0, 8.982], [-0.0, 5.53, 8.982], [-1.838, 6.452, 10.19], [3.685, 6.491, 10.186], [0.949, 1.858, 10.178], [0.932, 7.363, 10.201], [1.836, 4.608, 10.193], [-3.686, 4.568, 10.186], [-0.949, 9.205, 10.176], [-0.933, 3.699, 10.201], [0.002, -0.001, 11.275], [0.0, 5.529, 11.462], [2.766, 2.765, 11.398], [-2.764, 2.765, 11.484], [0.959, 3.699, 12.561], [0.884, 9.184, 12.621], [3.7, 4.591, 12.561], [-1.862, 4.628, 12.544], [-0.961, 7.361, 12.56], [-0.886, 1.879, 12.623], [-3.696, 6.47, 12.564], [1.865, 6.431, 12.54], [2.767, 2.766, 13.571], [-2.77, 2.763, 13.338], [-0.0, 0.002, 12.967], [0.0, 5.532, 13.345], [4.914, 9.78, 15.07], [3.591, 7.287, 15.144], [7.914, 10.366, 15.016], [3.15, 11.76, 15.017], [1.943, 9.314, 15.143], [6.152, 12.349, 15.065], [6.708, 7.943, 15.124], [0.002, 11.063, 15.03], [4.354, 14.183, 15.124], [6.441, 10.137, 17.342], [5.212, 7.665, 17.388], [3.98, 5.215, 17.37], [4.622, 11.991, 17.342], [3.39, 9.537, 17.386], [2.141, 7.063, 17.385], [2.766, 13.829, 17.374], [1.552, 11.384, 17.37], [0.319, 8.933, 17.387], [4.916, 9.837, 19.639], [3.687, 7.379, 19.639], [7.988, 10.451, 19.639], [3.072, 11.68, 19.639], [1.844, 9.222, 19.639], [6.145, 12.295, 19.639], [6.759, 7.993, 19.639], [0.0, 11.066, 19.639], [4.301, 14.138, 19.639], [6.452, 10.144, 21.874], [5.223, 7.686, 21.874], [3.994, 5.228, 21.874], [4.609, 11.987, 21.874], [3.38, 9.53, 21.874], [2.151, 7.072, 21.874], [2.765, 13.831, 21.874], [1.536, 11.373, 21.874], [0.307, 8.915, 21.874]]}, "structure_relaxed_by_DFT": {"cell_angstrom": [[5.53, 5.53, 0.0], [-5.53, 5.53, 0.0], [0.0, 0.0, 27.374]], "elements": ["Mo", "Mo", "Mo", "Mo", "Mo", "Mo", "Mo", "Mo", "B", "B", "B", "B", "Mo", "Mo", "Mo", "Mo", "Mo", "Mo", "Mo", "Mo", "B", "B", "B", "B", "Mo", "Mo", "Mo", "Mo", "Mo", "Mo", "Mo", "Mo", "B", "B", "B", "B", "Mo", "Mo", "Mo", "Mo", "Mo", "Mo", "Mo", "Mo", "B", "B", "B", "B", "W", "W", "W", "W", "W", "W", "W", "W", "W", "W", "W", "W", "W", "W", "W", "W", "W", "W", "W", "W", "W", "W", "W", "W", "W", "W", "W", "W", "W", "W", "W", "W", "W", "W", "W", "W"], "positions_angstrom": [[-1.894, 6.528, 5.507], [3.636, 6.528, 5.507], [0.992, 1.898, 5.504], [0.992, 7.428, 5.504], [1.894, 4.54, 5.502], [-3.636, 4.54, 5.502], [-0.991, 9.163, 5.5], [-0.991, 3.633, 5.5], [2.765, 2.768, 6.698], [-2.765, 2.768, 6.698], [-0.0, 11.059, 6.406], [-0.0, 5.529, 6.406], [0.936, 3.733, 7.783], [0.936, 9.263, 7.783], [3.732, 4.594, 7.783], [-1.798, 4.594, 7.783], [-0.935, 7.329, 7.784], [-0.935, 1.799, 7.784], [-3.731, 6.465, 7.784], [1.799, 6.465, 7.784], [2.765, 2.765, 8.983], [-2.765, 2.765, 8.983], [0.0, 0.0, 8.982], [0.0, 5.53, 8.982], [-1.824, 6.45, 10.176], [3.7, 6.499, 10.168], [0.952, 1.836, 10.156], [0.939, 7.354, 10.181], [1.825, 4.61, 10.176], [-3.7, 4.561, 10.169], [-0.952, 9.224, 10.156], [-0.938, 3.707, 10.181], [0.0, -0.0, 11.251], [-0.0, 5.53, 11.445], [2.765, 2.765, 11.334], [-2.765, 2.766, 11.443], [0.965, 3.691, 12.542], [0.893, 9.19, 12.582], [3.699, 4.579, 12.556], [-1.858, 4.616, 12.532], [-0.964, 7.37, 12.542], [-0.893, 1.871, 12.581], [-3.698, 6.482, 12.557], [1.859, 6.443, 12.528], [2.766, 2.766, 13.588], [-2.766, 2.764, 13.308], [0.0, 0.001, 12.958], [0.001, 5.531, 13.361], [4.91, 9.784, 15.09], [3.61, 7.304, 15.118], [7.911, 10.379, 15.018], [3.152, 11.747, 15.018], [1.924, 9.294, 15.118], [6.155, 12.343, 15.087], [6.719, 7.947, 15.141], [0.001, 11.063, 15.032], [4.344, 14.179, 15.141], [6.447, 10.139, 17.339], [5.218, 7.666, 17.371], [3.979, 5.224, 17.352], [4.617, 11.988, 17.339], [3.389, 9.533, 17.363], [2.145, 7.064, 17.362], [2.767, 13.828, 17.361], [1.554, 11.373, 17.353], [0.315, 8.93, 17.37], [4.917, 9.835, 19.625], [3.688, 7.377, 19.625], [7.99, 10.449, 19.625], [3.074, 11.678, 19.625], [1.845, 9.22, 19.625], [6.146, 12.292, 19.625], [6.761, 7.991, 19.625], [0.002, 11.064, 19.625], [4.303, 14.136, 19.625], [6.454, 10.142, 21.861], [5.225, 7.684, 21.861], [3.996, 5.226, 21.861], [4.61, 11.985, 21.861], [3.381, 9.527, 21.861], [2.152, 7.07, 21.861], [2.767, 13.829, 21.861], [1.538, 11.371, 21.861], [0.309, 8.913, 21.861]]}, "notes_on_the_results": {"warnings": ["The ceramic's highest atom, from which the height is taken, is one B that stands 0.36 Å higher than the top of the bare face. It needn't have risen alone."]}, "run_times": ["search of a film's placings with PET-MAD (84 atoms): 57 s on 16 vCPUs (AMD EPYC).", "r²SCAN+rVV10 relaxation of a slab, 5 runs (36 to 84 atoms): 69 to 186 s each on 16 vCPUs (AMD EPYC, Intel Xeon)."]}